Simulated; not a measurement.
{"series": "on hydroxylated monoclinic HfO₂(-111), with 2.3 terminal OH and 2.3 bridging OH per nm²: GaL₃ binds at O–H and loses L as HL", "what_changes": "the ligand L", "about": "These values are gathered from the members' own records, and the series may have further members that aren't given here. A pair of members is compared in the methods that have both. The methods disagree on it if two put it in opposite orders, each by more than any stated margin, and it's otherwise too close to tell if one is within that margin. Signs are counted likewise. A percentage is null where the mean size is within the margin. Agreement between methods doesn't show that they're right.", "quantities": [{"quantity": "the barrier from the lowest earlier minimum on the surface to the saddle, in eV", "methods_and_checks": ["Plane-wave PAW DFT on slabs in VASP 6.6.1, with no zero-point terms. A learned potential proposed the structures, r²SCAN+rVV10 converged them, and any other method is a single point on those. This sort of step missed our check against measurements. Against 4 measured apparent activation energies, of silanes with silica's OH and of water with Al–CH₃, with zero-point terms added, r²SCAN+rVV10 was off by 0.27 eV on average (31% of their mean size), and too low in 2. On the same structures the error was 0.26 eV (30%) in HSE06-D3(BJ), 0.28 eV (33%) in rev-vdW-DF2, 0.48 eV (56%) in RPBE. Of 5 differences over 0.3 eV between those cases, r²SCAN+rVV10 had the right sign in 3, and was off by 0.45 eV (55%) on average. One reference was measured in supercritical CO₂, and one is our slope through two measured rates. No barrier of a metal precursor, or on a nitride, was checked. As a rough test of energies, one molecule's ligand exchanges in r²SCAN+rVV10 released this share of a whole cycle's measured heat, which includes the film's condensation: 72% for Al₂O₃. These checks, and any counts of repeated searches, are from calculations in our DFT code, another code. On our DFT code's structures for 81 cases, VASP's barriers and energies differed from that code's by a mean 0.016 eV in r²SCAN+rVV10 (1.4% of their mean size), by 0.009 eV or less in HSE06-D3(BJ) and RPBE (under 1%), and by 0.031 eV in rev-vdW-DF2 (3%). In the 38 quickest of 64 cases that were repeated whole, r²SCAN+rVV10's values differed by a median 0.013 eV (1%). But three of those searches ended with another path or site, and had values up to fourfold, or 1.5 eV, apart. RPBE has no dispersion term, so can put a state that dispersion binds, as it does a large adsorbed molecule, far too high. The methods' agreement is therefore also counted without it."], "members": [{"member": "Cl (monomer)", "note": "Its own record lists a doubt.", "r²SCAN+rVV10": 1.33, "HSE06-D3(BJ)": 1.35, "rev-vdW-DF2": 1.26, "RPBE": 1.21}, {"member": "Me", "note": "Its own record lists a doubt.", "r²SCAN+rVV10": 0.77, "HSE06-D3(BJ)": 0.74, "rev-vdW-DF2": 0.64, "RPBE": 0.27}], "agreement": {"margin": 0.03, "all methods but RPBE": {"on_each_member's_sign": {"agree": 2, "disagree": 0}, "on_each_pair's_order": {"agree": 1, "disagree": 0}}, "all methods": {"on_each_member's_sign": {"agree": 2, "disagree": 0}, "on_each_pair's_order": {"agree": 1, "disagree": 0}}, "HSE06-D3(BJ) against r²SCAN+rVV10": {"on_each_member's_sign": {"agree": 2, "disagree": 0}, "on_each_pair's_order": {"agree": 1, "disagree": 0}, "mean_difference": -0.005, "mean_absolute_difference_as_percent_of_the_mean_size": 2.4, "mean_absolute_difference_in_changes_between_members_as_percent_of_their_mean_size": 8.9}, "rev-vdW-DF2 against r²SCAN+rVV10": {"on_each_member's_sign": {"agree": 2, "disagree": 0}, "on_each_pair's_order": {"agree": 1, "disagree": 0}, "mean_difference": -0.1, "mean_absolute_difference_as_percent_of_the_mean_size": 9.5, "mean_absolute_difference_in_changes_between_members_as_percent_of_their_mean_size": 10.7}, "RPBE against r²SCAN+rVV10": {"on_each_member's_sign": {"agree": 2, "disagree": 0}, "on_each_pair's_order": {"agree": 1, "disagree": 0}, "mean_difference": -0.31, "mean_absolute_difference_as_percent_of_the_mean_size": 29.5, "mean_absolute_difference_in_changes_between_members_as_percent_of_their_mean_size": 67.9}}}, {"quantity": "the largest rise on the whole way from the reactants to the products, any desorption included, in eV", "methods_and_checks": ["Plane-wave PAW DFT on slabs in VASP 6.6.1, with no zero-point terms. A learned potential proposed the structures, r²SCAN+rVV10 converged them, and any other method is a single point on those. This sort of step missed our check against measurements. Against 4 measured apparent activation energies, of silanes with silica's OH and of water with Al–CH₃, with zero-point terms added, r²SCAN+rVV10 was off by 0.27 eV on average (31% of their mean size), and too low in 2. On the same structures the error was 0.26 eV (30%) in HSE06-D3(BJ), 0.28 eV (33%) in rev-vdW-DF2, 0.48 eV (56%) in RPBE. Of 5 differences over 0.3 eV between those cases, r²SCAN+rVV10 had the right sign in 3, and was off by 0.45 eV (55%) on average. One reference was measured in supercritical CO₂, and one is our slope through two measured rates. No barrier of a metal precursor, or on a nitride, was checked. As a rough test of energies, one molecule's ligand exchanges in r²SCAN+rVV10 released this share of a whole cycle's measured heat, which includes the film's condensation: 72% for Al₂O₃. These checks, and any counts of repeated searches, are from calculations in our DFT code, another code. On our DFT code's structures for 81 cases, VASP's barriers and energies differed from that code's by a mean 0.016 eV in r²SCAN+rVV10 (1.4% of their mean size), by 0.009 eV or less in HSE06-D3(BJ) and RPBE (under 1%), and by 0.031 eV in rev-vdW-DF2 (3%). In the 38 quickest of 64 cases that were repeated whole, r²SCAN+rVV10's values differed by a median 0.013 eV (1%). But three of those searches ended with another path or site, and had values up to fourfold, or 1.5 eV, apart. RPBE has no dispersion term, so can put a state that dispersion binds, as it does a large adsorbed molecule, far too high. The methods' agreement is therefore also counted without it."], "members": [{"member": "Cl (monomer)", "note": "Its own record lists a doubt.", "r²SCAN+rVV10": 1.44, "HSE06-D3(BJ)": 1.41, "rev-vdW-DF2": 1.28, "RPBE": 1.21}, {"member": "Me", "note": "Its own record lists a doubt.", "r²SCAN+rVV10": 0.77, "HSE06-D3(BJ)": 0.74, "rev-vdW-DF2": 0.64, "RPBE": 0.64}], "agreement": {"margin": 0.03, "all methods but RPBE": {"on_each_member's_sign": {"agree": 2, "disagree": 0}, "on_each_pair's_order": {"agree": 1, "disagree": 0}}, "all methods": {"on_each_member's_sign": {"agree": 2, "disagree": 0}, "on_each_pair's_order": {"agree": 1, "disagree": 0}}, "HSE06-D3(BJ) against r²SCAN+rVV10": {"on_each_member's_sign": {"agree": 2, "disagree": 0}, "on_each_pair's_order": {"agree": 1, "disagree": 0}, "mean_difference": -0.03, "mean_absolute_difference_as_percent_of_the_mean_size": 2.7, "mean_absolute_difference_in_changes_between_members_as_percent_of_their_mean_size": 0.0}, "rev-vdW-DF2 against r²SCAN+rVV10": {"on_each_member's_sign": {"agree": 2, "disagree": 0}, "on_each_pair's_order": {"agree": 1, "disagree": 0}, "mean_difference": -0.145, "mean_absolute_difference_as_percent_of_the_mean_size": 13.1, "mean_absolute_difference_in_changes_between_members_as_percent_of_their_mean_size": 4.5}, "RPBE against r²SCAN+rVV10": {"on_each_member's_sign": {"agree": 2, "disagree": 0}, "on_each_pair's_order": {"agree": 1, "disagree": 0}, "mean_difference": -0.18, "mean_absolute_difference_as_percent_of_the_mean_size": 16.3, "mean_absolute_difference_in_changes_between_members_as_percent_of_their_mean_size": 14.9}}}, {"quantity": "the saddle's energy from the gas, in eV", "methods_and_checks": ["Plane-wave PAW DFT on slabs in VASP 6.6.1, with no zero-point terms. A learned potential proposed the structures, r²SCAN+rVV10 converged them, and any other method is a single point on those. This sort of step missed our check against measurements. Against 4 measured apparent activation energies, of silanes with silica's OH and of water with Al–CH₃, with zero-point terms added, r²SCAN+rVV10 was off by 0.27 eV on average (31% of their mean size), and too low in 2. On the same structures the error was 0.26 eV (30%) in HSE06-D3(BJ), 0.28 eV (33%) in rev-vdW-DF2, 0.48 eV (56%) in RPBE. Of 5 differences over 0.3 eV between those cases, r²SCAN+rVV10 had the right sign in 3, and was off by 0.45 eV (55%) on average. One reference was measured in supercritical CO₂, and one is our slope through two measured rates. No barrier of a metal precursor, or on a nitride, was checked. As a rough test of energies, one molecule's ligand exchanges in r²SCAN+rVV10 released this share of a whole cycle's measured heat, which includes the film's condensation: 72% for Al₂O₃. These checks, and any counts of repeated searches, are from calculations in our DFT code, another code. On our DFT code's structures for 81 cases, VASP's barriers and energies differed from that code's by a mean 0.016 eV in r²SCAN+rVV10 (1.4% of their mean size), by 0.009 eV or less in HSE06-D3(BJ) and RPBE (under 1%), and by 0.031 eV in rev-vdW-DF2 (3%). In the 38 quickest of 64 cases that were repeated whole, r²SCAN+rVV10's values differed by a median 0.013 eV (1%). But three of those searches ended with another path or site, and had values up to fourfold, or 1.5 eV, apart. RPBE has no dispersion term, so can put a state that dispersion binds, as it does a large adsorbed molecule, far too high. The methods' agreement is therefore also counted without it."], "members": [{"member": "Cl (monomer)", "note": "Its own record lists a doubt.", "r²SCAN+rVV10": -1.42, "HSE06-D3(BJ)": -1.47, "rev-vdW-DF2": -1.08, "RPBE": 0.12}, {"member": "Me", "note": "Its own record lists a doubt.", "r²SCAN+rVV10": -0.59, "HSE06-D3(BJ)": -0.6, "rev-vdW-DF2": -0.39, "RPBE": 0.64}], "agreement": {"margin": 0.03, "all methods but RPBE": {"on_each_member's_sign": {"agree": 2, "disagree": 0}, "on_each_pair's_order": {"agree": 1, "disagree": 0}}, "all methods": {"on_each_member's_sign": {"agree": 0, "disagree": 2}, "on_each_pair's_order": {"agree": 1, "disagree": 0}}, "HSE06-D3(BJ) against r²SCAN+rVV10": {"on_each_member's_sign": {"agree": 2, "disagree": 0}, "on_each_pair's_order": {"agree": 1, "disagree": 0}, "mean_difference": -0.03, "mean_absolute_difference_as_percent_of_the_mean_size": 3.0, "mean_absolute_difference_in_changes_between_members_as_percent_of_their_mean_size": 4.8}, "rev-vdW-DF2 against r²SCAN+rVV10": {"on_each_member's_sign": {"agree": 2, "disagree": 0}, "on_each_pair's_order": {"agree": 1, "disagree": 0}, "mean_difference": 0.27, "mean_absolute_difference_as_percent_of_the_mean_size": 26.9, "mean_absolute_difference_in_changes_between_members_as_percent_of_their_mean_size": 16.9}, "RPBE against r²SCAN+rVV10": {"on_each_member's_sign": {"agree": 0, "disagree": 2}, "on_each_pair's_order": {"agree": 1, "disagree": 0}, "mean_difference": 1.39, "mean_absolute_difference_as_percent_of_the_mean_size": 137.8, "mean_absolute_difference_in_changes_between_members_as_percent_of_their_mean_size": 37.3}}}, {"quantity": "the adsorption energy, in eV", "methods_and_checks": ["Plane-wave PAW DFT on slabs in VASP 6.6.1, with no zero-point terms. A learned potential proposed the structures, r²SCAN+rVV10 converged them, and any other method is a single point on those. This sort of step missed our check against measurements. Against 4 measured apparent activation energies, of silanes with silica's OH and of water with Al–CH₃, with zero-point terms added, r²SCAN+rVV10 was off by 0.27 eV on average (31% of their mean size), and too low in 2. On the same structures the error was 0.26 eV (30%) in HSE06-D3(BJ), 0.28 eV (33%) in rev-vdW-DF2, 0.48 eV (56%) in RPBE. Of 5 differences over 0.3 eV between those cases, r²SCAN+rVV10 had the right sign in 3, and was off by 0.45 eV (55%) on average. One reference was measured in supercritical CO₂, and one is our slope through two measured rates. No barrier of a metal precursor, or on a nitride, was checked. As a rough test of energies, one molecule's ligand exchanges in r²SCAN+rVV10 released this share of a whole cycle's measured heat, which includes the film's condensation: 72% for Al₂O₃. These checks, and any counts of repeated searches, are from calculations in our DFT code, another code. On our DFT code's structures for 81 cases, VASP's barriers and energies differed from that code's by a mean 0.016 eV in r²SCAN+rVV10 (1.4% of their mean size), by 0.009 eV or less in HSE06-D3(BJ) and RPBE (under 1%), and by 0.031 eV in rev-vdW-DF2 (3%). In the 38 quickest of 64 cases that were repeated whole, r²SCAN+rVV10's values differed by a median 0.013 eV (1%). But three of those searches ended with another path or site, and had values up to fourfold, or 1.5 eV, apart. RPBE has no dispersion term, so can put a state that dispersion binds, as it does a large adsorbed molecule, far too high. The methods' agreement is therefore also counted without it."], "members": [{"member": "Cl (monomer)", "note": "Its own record lists a doubt.", "r²SCAN+rVV10": -2.75, "HSE06-D3(BJ)": -2.81, "rev-vdW-DF2": -2.34, "RPBE": -1.09}, {"member": "Me", "note": "Its own record lists a doubt. In its adsorbed state a bond of the surface's own has already changed.", "r²SCAN+rVV10": -1.36, "HSE06-D3(BJ)": -1.35, "rev-vdW-DF2": -1.03, "RPBE": 0.37}], "agreement": {"margin": 0.03, "all methods but RPBE": {"on_each_member's_sign": {"agree": 2, "disagree": 0}, "on_each_pair's_order": {"agree": 1, "disagree": 0}}, "all methods": {"on_each_member's_sign": {"agree": 1, "disagree": 1}, "on_each_pair's_order": {"agree": 1, "disagree": 0}}, "HSE06-D3(BJ) against r²SCAN+rVV10": {"on_each_member's_sign": {"agree": 2, "disagree": 0}, "on_each_pair's_order": {"agree": 1, "disagree": 0}, "mean_difference": -0.025, "mean_absolute_difference_as_percent_of_the_mean_size": 1.7, "mean_absolute_difference_in_changes_between_members_as_percent_of_their_mean_size": 5.0}, "rev-vdW-DF2 against r²SCAN+rVV10": {"on_each_member's_sign": {"agree": 2, "disagree": 0}, "on_each_pair's_order": {"agree": 1, "disagree": 0}, "mean_difference": 0.37, "mean_absolute_difference_as_percent_of_the_mean_size": 18.0, "mean_absolute_difference_in_changes_between_members_as_percent_of_their_mean_size": 5.8}, "RPBE against r²SCAN+rVV10": {"on_each_member's_sign": {"agree": 1, "disagree": 1}, "on_each_pair's_order": {"agree": 1, "disagree": 0}, "mean_difference": 1.69, "mean_absolute_difference_as_percent_of_the_mean_size": 82.5, "mean_absolute_difference_in_changes_between_members_as_percent_of_their_mean_size": 5.0}}}, {"quantity": "the reaction energy, in eV", "methods_and_checks": ["Plane-wave PAW DFT on slabs in VASP 6.6.1, with no zero-point terms. A learned potential proposed the structures, r²SCAN+rVV10 converged them, and any other method is a single point on those. This sort of step missed our check against measurements. Against 4 measured apparent activation energies, of silanes with silica's OH and of water with Al–CH₃, with zero-point terms added, r²SCAN+rVV10 was off by 0.27 eV on average (31% of their mean size), and too low in 2. On the same structures the error was 0.26 eV (30%) in HSE06-D3(BJ), 0.28 eV (33%) in rev-vdW-DF2, 0.48 eV (56%) in RPBE. Of 5 differences over 0.3 eV between those cases, r²SCAN+rVV10 had the right sign in 3, and was off by 0.45 eV (55%) on average. One reference was measured in supercritical CO₂, and one is our slope through two measured rates. No barrier of a metal precursor, or on a nitride, was checked. As a rough test of energies, one molecule's ligand exchanges in r²SCAN+rVV10 released this share of a whole cycle's measured heat, which includes the film's condensation: 72% for Al₂O₃. These checks, and any counts of repeated searches, are from calculations in our DFT code, another code. On our DFT code's structures for 81 cases, VASP's barriers and energies differed from that code's by a mean 0.016 eV in r²SCAN+rVV10 (1.4% of their mean size), by 0.009 eV or less in HSE06-D3(BJ) and RPBE (under 1%), and by 0.031 eV in rev-vdW-DF2 (3%). In the 38 quickest of 64 cases that were repeated whole, r²SCAN+rVV10's values differed by a median 0.013 eV (1%). But three of those searches ended with another path or site, and had values up to fourfold, or 1.5 eV, apart. RPBE has no dispersion term, so can put a state that dispersion binds, as it does a large adsorbed molecule, far too high. The methods' agreement is therefore also counted without it."], "members": [{"member": "Cl (monomer)", "note": "Its own record lists a doubt.", "r²SCAN+rVV10": -1.32, "HSE06-D3(BJ)": -1.41, "rev-vdW-DF2": -1.07, "RPBE": -0.39}, {"member": "Me", "note": "Its own record lists a doubt.", "r²SCAN+rVV10": -2.24, "HSE06-D3(BJ)": -2.24, "rev-vdW-DF2": -1.99, "RPBE": -1.34}], "agreement": {"margin": 0.03, "all methods but RPBE": {"on_each_member's_sign": {"agree": 2, "disagree": 0}, "on_each_pair's_order": {"agree": 1, "disagree": 0}}, "all methods": {"on_each_member's_sign": {"agree": 2, "disagree": 0}, "on_each_pair's_order": {"agree": 1, "disagree": 0}}, "HSE06-D3(BJ) against r²SCAN+rVV10": {"on_each_member's_sign": {"agree": 2, "disagree": 0}, "on_each_pair's_order": {"agree": 1, "disagree": 0}, "mean_difference": -0.045, "mean_absolute_difference_as_percent_of_the_mean_size": 2.5, "mean_absolute_difference_in_changes_between_members_as_percent_of_their_mean_size": 9.8}, "rev-vdW-DF2 against r²SCAN+rVV10": {"on_each_member's_sign": {"agree": 2, "disagree": 0}, "on_each_pair's_order": {"agree": 1, "disagree": 0}, "mean_difference": 0.25, "mean_absolute_difference_as_percent_of_the_mean_size": 14.0, "mean_absolute_difference_in_changes_between_members_as_percent_of_their_mean_size": 0.0}, "RPBE against r²SCAN+rVV10": {"on_each_member's_sign": {"agree": 2, "disagree": 0}, "on_each_pair's_order": {"agree": 1, "disagree": 0}, "mean_difference": 0.915, "mean_absolute_difference_as_percent_of_the_mean_size": 51.4, "mean_absolute_difference_in_changes_between_members_as_percent_of_their_mean_size": 3.3}}}]}